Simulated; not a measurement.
{"formula": "MnPaReO6", "space_group": "P-31c", "property": "effective masses", "method": {"name": "r²SCAN+U without spin–orbit coupling or phonons, as the bare bands' conductivity masses, averaged over each edge's carriers at 300 K", "program": "The DFT code and BoltzTraP2 26.3.1"}, "notes": ["A carrier's mass is the harmonic mean over directions.", "The distance to the next band is the least at one k-point, among the states within 0.1 eV of the edge.", "The masses are averaged over magnetic domains.", "A density-of-states mass is that of one band with both spins which would hold as many carriers.", "The moments are held in their order, which a real crystal may have lost at 300 K. Another order, even of nearly the same energy, can halve or double a heavy mass.", "These masses can depend strongly on the U, and with the same U two codes differed by a quarter in one of our tests. Real carriers in such a crystal may hop as small polarons, which are left out.", "In reality an actinide's 5f bands are much changed by spin–orbit coupling and by correlation, which are left out, so the figures for any edge that is made of them are only a rough guide.", "The remaining notes are on the crystal's structure and ground state.", "Few compounds of Pa have been made, so a missing competing phase is likelier than usual.", "The magnetic orders were compared without spin–orbit coupling, which is strong on Re, and can change which is lowest.", "r²SCAN+U can choose the wrong magnetic order, or give one to a crystal that really has none."], "caution": "Some of these results are doubtful; see the notes after them.", "values": {"electron_mass_mₑ": 7.4, "electron_masses_by_direction_mₑ": {"in the ab plane": 6.3, "along c": 11}, "electron_density_of_states_mass_mₑ": 5.5, "effective_density_of_conduction_states_at_300_K_per_cm3": 3.2e+20, "conduction_bottom_at": "L", "distance_to_the_next_conduction_band_of_its_spin_eV": 0.01, "distance_to_the_conduction_bottom_of_the_other_spin_eV": 0.29, "hole_mass_mₑ": 7.8, "hole_masses_by_direction_mₑ": {"in the ab plane": 7.8, "along c": 7.7}, "hole_density_of_states_mass_mₑ": 5.8, "effective_density_of_valence_states_at_300_K_per_cm3": 3.5e+20, "valence_top_at": "Γ", "distance_to_the_next_valence_band_of_its_spin_eV": 0.0, "distance_to_the_valence_top_of_the_other_spin_eV": 1.13}, "structure": {"cell": {"a": 5.444, "c": 8.973}, "sites": [["Mn", "2b", 0, 0, 0], ["Pa", "2c", "1/3", "2/3", 0.25], ["Re", "2d", "2/3", "1/3", 0.25], ["O", "12i", 0.031, 0.3615, 0.6313]], "relaxed_in": "r²SCAN+U (U = 1.7 eV on Mn)", "starting_structure": "a calculated one from the Alexandria database"}, "ground_state": {"method": "r²SCAN+U", "program": "dft", "energy_above_hull_meV_per_atom": 159, "magnetic_order": "ferrimagnetic", "kind_of_order_is_decided_in_this_method": false}, "notes_on_the_results": {"notes": ["The gap of these bands, 0.38 eV, is well under HSE06's, 1.50, but HSE06 can overstate the gaps of such compounds, so either may be the nearer.", "The real crystal may be a metal, without these band edges.", "The remaining notes are on the crystal's structure and ground state.", "The magnetic order is undecided, since the states that were compared may fill their orbitals differently.", "A distortion to a lower symmetry strains the crystal by up to 0.6% and shifts atoms by up to 0.05 Å, which is averaged out in the structure that is given.", "The crystal has moments on Re, which has no U, and in our tests on such compounds the gap in r²SCAN+U was typically a third of HSE06's."], "on_the_method": {"known_error": "We have no test on magnets or on bands as narrow as its electrons' and holes', whose masses depend strongly on the functional and the U, and whose real carriers often hop as small polarons."}}, "run_times": {"this_property": ["r²SCAN+U single point with band energies, 6 runs (18 atoms, 180 k-points, spin-polarised): from 45 s (bands at 1 k-point) to 3.8 min (bands at 320 k-points) on 16 vCPUs, summing to 14 min.", "BoltzTraP2, band interpolation and Boltzmann transport (18 atoms, 8 bands, 396 irreducible k-points): 7 s on 4 vCPUs (AMD EPYC).", "Together these used 3.6 vCPU-hours."]}}